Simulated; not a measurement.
{"series": "A molecule breaks one of a surface atom's bonds (the etchant: HCl; the proton's relay: none; the surface: Si(100)-(2×1), with one Cl on each dimer atom; the site: 1; the atom's end groups: Cl; the atom's bonds to the solid: 3; the strain, in %: 2; the kind of bond: one to the solid)", "what_changes": "the bond", "about": "These values are gathered from the members' own records, and the series may have further members that aren't given here. A pair of members is compared in the methods that have both. The methods disagree on it if two put it in opposite orders, each by more than any stated margin, and it's otherwise too close to tell if one is within that margin. Signs are counted likewise. A percentage is null where the mean size is within the margin. Agreement between methods doesn't show that they're right.", "quantities": [{"quantity": "the barrier from the lowest earlier minimum on the surface to the saddle, in eV", "methods_and_checks": ["Plane-wave PAW DFT on slabs in VASP 6.6.1, with no zero-point terms. A learned potential proposed the structures, r²SCAN+rVV10 converged them, and any other method is a single point on those. Where 17 saddles from the same search were set against experiments, mostly for small molecules on silicon and metals, r²SCAN+rVV10's energy from the gas was off by 0.38 eV on average (70% of their mean size), and too low in 16. Against seven measured activation energies of eliminations from silanes, halodisilanes and germanes in the gas, r²SCAN+rVV10 with zero-point terms was off by 0.18 eV on average (8%), and missed our mark on the changes between like reactions (0.28 eV off, or about 100% of their mean size). On those molecules ωB97M-V (7%) and CCSD(T) (5%) met our marks. The highest step of one atom's removal didn't predict the measured activation energies of eight whole etches of Si and SiO₂, and missed our mark. Three of those, all by halogens or their atoms, had a stage for which no path to a stable product was found, and the other five were off by 0.8 eV on average (about 80%). These checks, and any counts of repeated searches, are from calculations in our DFT code, another code. The quickest 26 of 28 steps that were searched afresh in both codes had the same sort of outcome, though in one a search found only a part of the path. Their r²SCAN+rVV10 barriers and other energies differed by a mean 0.018 eV (under 2%), and by at most 0.05 eV but for two reaction energies (0.13 and 0.28 eV), whose searches probably found different products. The other 2 weren't compared. RPBE has no dispersion term, so can put a state that dispersion binds, as it does a large adsorbed molecule, far too high. The methods' agreement is therefore also counted without it. A value “on a cluster” is a hybrid's on the slab, corrected to the named method on a cluster that is cut from it, and so isn't independent of that hybrid's."], "members": [{"member": "to *Si (a back bond)", "r²SCAN+rVV10": 1.5, "HSE06-D3(BJ)": 1.56, "rev-vdW-DF2": 1.34, "RPBE": 2.06, "ωB97M-V on a cluster": 1.67}, {"member": "to *SiCl (a dimer bond)", "note": "Its own record lists a doubt.", "r²SCAN+rVV10": 1.58, "HSE06-D3(BJ)": 1.75, "rev-vdW-DF2": 1.45, "RPBE": 2.16, "ωB97M-V on a cluster": 1.86}], "agreement": {"margin": 0.03, "all methods but RPBE and ωB97M-V on a cluster": {"on_each_member's_sign": {"agree": 2, "disagree": 0}, "on_each_pair's_order": {"agree": 1, "disagree": 0}}, "all methods": {"on_each_member's_sign": {"agree": 2, "disagree": 0}, "on_each_pair's_order": {"agree": 1, "disagree": 0}}, "HSE06-D3(BJ) against r²SCAN+rVV10": {"on_each_member's_sign": {"agree": 2, "disagree": 0}, "on_each_pair's_order": {"agree": 1, "disagree": 0}, "mean_difference": 0.115, "mean_absolute_difference_as_percent_of_the_mean_size": 7.5, "mean_absolute_difference_in_changes_between_members_as_percent_of_their_mean_size": 137.5}, "rev-vdW-DF2 against r²SCAN+rVV10": {"on_each_member's_sign": {"agree": 2, "disagree": 0}, "on_each_pair's_order": {"agree": 1, "disagree": 0}, "mean_difference": -0.145, "mean_absolute_difference_as_percent_of_the_mean_size": 9.4, "mean_absolute_difference_in_changes_between_members_as_percent_of_their_mean_size": 37.5}, "RPBE against r²SCAN+rVV10": {"on_each_member's_sign": {"agree": 2, "disagree": 0}, "on_each_pair's_order": {"agree": 1, "disagree": 0}, "mean_difference": 0.57, "mean_absolute_difference_as_percent_of_the_mean_size": 37.0, "mean_absolute_difference_in_changes_between_members_as_percent_of_their_mean_size": 25.0}, "ωB97M-V on a cluster against r²SCAN+rVV10": {"on_each_member's_sign": {"agree": 2, "disagree": 0}, "on_each_pair's_order": {"agree": 1, "disagree": 0}, "mean_difference": 0.225, "mean_absolute_difference_as_percent_of_the_mean_size": 14.6, "mean_absolute_difference_in_changes_between_members_as_percent_of_their_mean_size": 137.5}}}, {"quantity": "the largest rise on the whole way from the reactants to the products, any desorption included, in eV", "methods_and_checks": ["Plane-wave PAW DFT on slabs in VASP 6.6.1, with no zero-point terms. A learned potential proposed the structures, r²SCAN+rVV10 converged them, and any other method is a single point on those. Where 17 saddles from the same search were set against experiments, mostly for small molecules on silicon and metals, r²SCAN+rVV10's energy from the gas was off by 0.38 eV on average (70% of their mean size), and too low in 16. Against seven measured activation energies of eliminations from silanes, halodisilanes and germanes in the gas, r²SCAN+rVV10 with zero-point terms was off by 0.18 eV on average (8%), and missed our mark on the changes between like reactions (0.28 eV off, or about 100% of their mean size). On those molecules ωB97M-V (7%) and CCSD(T) (5%) met our marks. The highest step of one atom's removal didn't predict the measured activation energies of eight whole etches of Si and SiO₂, and missed our mark. Three of those, all by halogens or their atoms, had a stage for which no path to a stable product was found, and the other five were off by 0.8 eV on average (about 80%). These checks, and any counts of repeated searches, are from calculations in our DFT code, another code. The quickest 26 of 28 steps that were searched afresh in both codes had the same sort of outcome, though in one a search found only a part of the path. Their r²SCAN+rVV10 barriers and other energies differed by a mean 0.018 eV (under 2%), and by at most 0.05 eV but for two reaction energies (0.13 and 0.28 eV), whose searches probably found different products. The other 2 weren't compared. RPBE has no dispersion term, so can put a state that dispersion binds, as it does a large adsorbed molecule, far too high. The methods' agreement is therefore also counted without it. A value “on a cluster” is a hybrid's on the slab, corrected to the named method on a cluster that is cut from it, and so isn't independent of that hybrid's."], "members": [{"member": "to *Si (a back bond)", "r²SCAN+rVV10": 1.5, "HSE06-D3(BJ)": 1.56, "rev-vdW-DF2": 1.34, "RPBE": 2.11, "ωB97M-V on a cluster": 1.67}, {"member": "to *SiCl (a dimer bond)", "note": "Its own record lists a doubt.", "r²SCAN+rVV10": 1.58, "HSE06-D3(BJ)": 1.75, "rev-vdW-DF2": 1.45, "RPBE": 2.2, "ωB97M-V on a cluster": 1.86}], "agreement": {"margin": 0.03, "all methods but RPBE and ωB97M-V on a cluster": {"on_each_member's_sign": {"agree": 2, "disagree": 0}, "on_each_pair's_order": {"agree": 1, "disagree": 0}}, "all methods": {"on_each_member's_sign": {"agree": 2, "disagree": 0}, "on_each_pair's_order": {"agree": 1, "disagree": 0}}, "HSE06-D3(BJ) against r²SCAN+rVV10": {"on_each_member's_sign": {"agree": 2, "disagree": 0}, "on_each_pair's_order": {"agree": 1, "disagree": 0}, "mean_difference": 0.115, "mean_absolute_difference_as_percent_of_the_mean_size": 7.5, "mean_absolute_difference_in_changes_between_members_as_percent_of_their_mean_size": 137.5}, "rev-vdW-DF2 against r²SCAN+rVV10": {"on_each_member's_sign": {"agree": 2, "disagree": 0}, "on_each_pair's_order": {"agree": 1, "disagree": 0}, "mean_difference": -0.145, "mean_absolute_difference_as_percent_of_the_mean_size": 9.4, "mean_absolute_difference_in_changes_between_members_as_percent_of_their_mean_size": 37.5}, "RPBE against r²SCAN+rVV10": {"on_each_member's_sign": {"agree": 2, "disagree": 0}, "on_each_pair's_order": {"agree": 1, "disagree": 0}, "mean_difference": 0.615, "mean_absolute_difference_as_percent_of_the_mean_size": 39.9, "mean_absolute_difference_in_changes_between_members_as_percent_of_their_mean_size": 12.5}, "ωB97M-V on a cluster against r²SCAN+rVV10": {"on_each_member's_sign": {"agree": 2, "disagree": 0}, "on_each_pair's_order": {"agree": 1, "disagree": 0}, "mean_difference": 0.225, "mean_absolute_difference_as_percent_of_the_mean_size": 14.6, "mean_absolute_difference_in_changes_between_members_as_percent_of_their_mean_size": 137.5}}}, {"quantity": "the saddle's energy from the gas, in eV", "methods_and_checks": ["Plane-wave PAW DFT on slabs in VASP 6.6.1, with no zero-point terms. A learned potential proposed the structures, r²SCAN+rVV10 converged them, and any other method is a single point on those. Where 17 saddles from the same search were set against experiments, mostly for small molecules on silicon and metals, r²SCAN+rVV10's energy from the gas was off by 0.38 eV on average (70% of their mean size), and too low in 16. Against seven measured activation energies of eliminations from silanes, halodisilanes and germanes in the gas, r²SCAN+rVV10 with zero-point terms was off by 0.18 eV on average (8%), and missed our mark on the changes between like reactions (0.28 eV off, or about 100% of their mean size). On those molecules ωB97M-V (7%) and CCSD(T) (5%) met our marks. The highest step of one atom's removal didn't predict the measured activation energies of eight whole etches of Si and SiO₂, and missed our mark. Three of those, all by halogens or their atoms, had a stage for which no path to a stable product was found, and the other five were off by 0.8 eV on average (about 80%). These checks, and any counts of repeated searches, are from calculations in our DFT code, another code. The quickest 26 of 28 steps that were searched afresh in both codes had the same sort of outcome, though in one a search found only a part of the path. Their r²SCAN+rVV10 barriers and other energies differed by a mean 0.018 eV (under 2%), and by at most 0.05 eV but for two reaction energies (0.13 and 0.28 eV), whose searches probably found different products. The other 2 weren't compared. RPBE has no dispersion term, so can put a state that dispersion binds, as it does a large adsorbed molecule, far too high. The methods' agreement is therefore also counted without it. A value “on a cluster” is a hybrid's on the slab, corrected to the named method on a cluster that is cut from it, and so isn't independent of that hybrid's."], "members": [{"member": "to *Si (a back bond)", "r²SCAN+rVV10": 1.33, "HSE06-D3(BJ)": 1.4, "rev-vdW-DF2": 1.19, "RPBE": 2.11, "ωB97M-V on a cluster": 1.52}, {"member": "to *SiCl (a dimer bond)", "note": "Its own record lists a doubt.", "r²SCAN+rVV10": 1.43, "HSE06-D3(BJ)": 1.59, "rev-vdW-DF2": 1.31, "RPBE": 2.2, "ωB97M-V on a cluster": 1.72}], "agreement": {"margin": 0.03, "all methods but RPBE and ωB97M-V on a cluster": {"on_each_member's_sign": {"agree": 2, "disagree": 0}, "on_each_pair's_order": {"agree": 1, "disagree": 0}}, "all methods": {"on_each_member's_sign": {"agree": 2, "disagree": 0}, "on_each_pair's_order": {"agree": 1, "disagree": 0}}, "HSE06-D3(BJ) against r²SCAN+rVV10": {"on_each_member's_sign": {"agree": 2, "disagree": 0}, "on_each_pair's_order": {"agree": 1, "disagree": 0}, "mean_difference": 0.115, "mean_absolute_difference_as_percent_of_the_mean_size": 8.3, "mean_absolute_difference_in_changes_between_members_as_percent_of_their_mean_size": 90.0}, "rev-vdW-DF2 against r²SCAN+rVV10": {"on_each_member's_sign": {"agree": 2, "disagree": 0}, "on_each_pair's_order": {"agree": 1, "disagree": 0}, "mean_difference": -0.13, "mean_absolute_difference_as_percent_of_the_mean_size": 9.4, "mean_absolute_difference_in_changes_between_members_as_percent_of_their_mean_size": 20.0}, "RPBE against r²SCAN+rVV10": {"on_each_member's_sign": {"agree": 2, "disagree": 0}, "on_each_pair's_order": {"agree": 1, "disagree": 0}, "mean_difference": 0.775, "mean_absolute_difference_as_percent_of_the_mean_size": 56.2, "mean_absolute_difference_in_changes_between_members_as_percent_of_their_mean_size": 10.0}, "ωB97M-V on a cluster against r²SCAN+rVV10": {"on_each_member's_sign": {"agree": 2, "disagree": 0}, "on_each_pair's_order": {"agree": 1, "disagree": 0}, "mean_difference": 0.24, "mean_absolute_difference_as_percent_of_the_mean_size": 17.4, "mean_absolute_difference_in_changes_between_members_as_percent_of_their_mean_size": 100.0}}}, {"quantity": "the adsorption energy, in eV", "methods_and_checks": ["Plane-wave PAW DFT on slabs in VASP 6.6.1, with no zero-point terms. A learned potential proposed the structures, r²SCAN+rVV10 converged them, and any other method is a single point on those. Where 17 saddles from the same search were set against experiments, mostly for small molecules on silicon and metals, r²SCAN+rVV10's energy from the gas was off by 0.38 eV on average (70% of their mean size), and too low in 16. Against seven measured activation energies of eliminations from silanes, halodisilanes and germanes in the gas, r²SCAN+rVV10 with zero-point terms was off by 0.18 eV on average (8%), and missed our mark on the changes between like reactions (0.28 eV off, or about 100% of their mean size). On those molecules ωB97M-V (7%) and CCSD(T) (5%) met our marks. The highest step of one atom's removal didn't predict the measured activation energies of eight whole etches of Si and SiO₂, and missed our mark. Three of those, all by halogens or their atoms, had a stage for which no path to a stable product was found, and the other five were off by 0.8 eV on average (about 80%). These checks, and any counts of repeated searches, are from calculations in our DFT code, another code. The quickest 26 of 28 steps that were searched afresh in both codes had the same sort of outcome, though in one a search found only a part of the path. Their r²SCAN+rVV10 barriers and other energies differed by a mean 0.018 eV (under 2%), and by at most 0.05 eV but for two reaction energies (0.13 and 0.28 eV), whose searches probably found different products. The other 2 weren't compared. RPBE has no dispersion term, so can put a state that dispersion binds, as it does a large adsorbed molecule, far too high. The methods' agreement is therefore also counted without it. A value “on a cluster” is a hybrid's on the slab, corrected to the named method on a cluster that is cut from it, and so isn't independent of that hybrid's."], "members": [{"member": "to *Si (a back bond)", "r²SCAN+rVV10": -0.16, "HSE06-D3(BJ)": -0.16, "rev-vdW-DF2": -0.15, "RPBE": 0.05, "ωB97M-V on a cluster": -0.14}, {"member": "to *SiCl (a dimer bond)", "note": "Its own record lists a doubt.", "r²SCAN+rVV10": -0.16, "HSE06-D3(BJ)": -0.16, "rev-vdW-DF2": -0.15, "RPBE": 0.04, "ωB97M-V on a cluster": -0.14}], "agreement": {"margin": 0.03, "all methods but RPBE and ωB97M-V on a cluster": {"on_each_member's_sign": {"agree": 2, "disagree": 0}, "on_each_pair's_order": {"agree": 0, "disagree": 0, "too_close_to_tell": 1}}, "all methods": {"on_each_member's_sign": {"agree": 0, "disagree": 2}, "on_each_pair's_order": {"agree": 0, "disagree": 0, "too_close_to_tell": 1}}, "HSE06-D3(BJ) against r²SCAN+rVV10": {"on_each_member's_sign": {"agree": 2, "disagree": 0}, "on_each_pair's_order": {"agree": 0, "disagree": 0, "too_close_to_tell": 1}, "mean_difference": 0.0, "mean_absolute_difference_as_percent_of_the_mean_size": 0.0, "mean_absolute_difference_in_changes_between_members_as_percent_of_their_mean_size": null}, "rev-vdW-DF2 against r²SCAN+rVV10": {"on_each_member's_sign": {"agree": 2, "disagree": 0}, "on_each_pair's_order": {"agree": 0, "disagree": 0, "too_close_to_tell": 1}, "mean_difference": 0.01, "mean_absolute_difference_as_percent_of_the_mean_size": 6.3, "mean_absolute_difference_in_changes_between_members_as_percent_of_their_mean_size": null}, "RPBE against r²SCAN+rVV10": {"on_each_member's_sign": {"agree": 0, "disagree": 2}, "on_each_pair's_order": {"agree": 0, "disagree": 0, "too_close_to_tell": 1}, "mean_difference": 0.205, "mean_absolute_difference_as_percent_of_the_mean_size": 128.1, "mean_absolute_difference_in_changes_between_members_as_percent_of_their_mean_size": null}, "ωB97M-V on a cluster against r²SCAN+rVV10": {"on_each_member's_sign": {"agree": 2, "disagree": 0}, "on_each_pair's_order": {"agree": 0, "disagree": 0, "too_close_to_tell": 1}, "mean_difference": 0.02, "mean_absolute_difference_as_percent_of_the_mean_size": 12.5, "mean_absolute_difference_in_changes_between_members_as_percent_of_their_mean_size": null}}}, {"quantity": "the reaction energy, in eV", "methods_and_checks": ["Plane-wave PAW DFT on slabs in VASP 6.6.1, with no zero-point terms. A learned potential proposed the structures, r²SCAN+rVV10 converged them, and any other method is a single point on those. Where 17 saddles from the same search were set against experiments, mostly for small molecules on silicon and metals, r²SCAN+rVV10's energy from the gas was off by 0.38 eV on average (70% of their mean size), and too low in 16. Against seven measured activation energies of eliminations from silanes, halodisilanes and germanes in the gas, r²SCAN+rVV10 with zero-point terms was off by 0.18 eV on average (8%), and missed our mark on the changes between like reactions (0.28 eV off, or about 100% of their mean size). On those molecules ωB97M-V (7%) and CCSD(T) (5%) met our marks. The highest step of one atom's removal didn't predict the measured activation energies of eight whole etches of Si and SiO₂, and missed our mark. Three of those, all by halogens or their atoms, had a stage for which no path to a stable product was found, and the other five were off by 0.8 eV on average (about 80%). These checks, and any counts of repeated searches, are from calculations in our DFT code, another code. The quickest 26 of 28 steps that were searched afresh in both codes had the same sort of outcome, though in one a search found only a part of the path. Their r²SCAN+rVV10 barriers and other energies differed by a mean 0.018 eV (under 2%), and by at most 0.05 eV but for two reaction energies (0.13 and 0.28 eV), whose searches probably found different products. The other 2 weren't compared. RPBE has no dispersion term, so can put a state that dispersion binds, as it does a large adsorbed molecule, far too high. The methods' agreement is therefore also counted without it. A value “on a cluster” is a hybrid's on the slab, corrected to the named method on a cluster that is cut from it, and so isn't independent of that hybrid's."], "members": [{"member": "to *Si (a back bond)", "r²SCAN+rVV10": 0.0, "HSE06-D3(BJ)": 0.07, "rev-vdW-DF2": 0.01, "RPBE": 0.8, "ωB97M-V on a cluster": -0.04}, {"member": "to *SiCl (a dimer bond)", "note": "Its own record lists a doubt. It's to the lowest product found. The path's own is -0.34 eV in r²SCAN+rVV10. ", "r²SCAN+rVV10": -0.6, "HSE06-D3(BJ)": -0.56, "rev-vdW-DF2": -0.52, "RPBE": 0.42}], "agreement": {"margin": 0.03, "all methods but RPBE and ωB97M-V on a cluster": {"on_each_member's_sign": {"agree": 1, "disagree": 0, "too_close_to_tell": 1}, "on_each_pair's_order": {"agree": 1, "disagree": 0}}, "all methods": {"on_each_member's_sign": {"agree": 0, "disagree": 2}, "on_each_pair's_order": {"agree": 1, "disagree": 0}}, "HSE06-D3(BJ) against r²SCAN+rVV10": {"on_each_member's_sign": {"agree": 1, "disagree": 0, "too_close_to_tell": 1}, "on_each_pair's_order": {"agree": 1, "disagree": 0}, "mean_difference": 0.055, "mean_absolute_difference_as_percent_of_the_mean_size": 18.3, "mean_absolute_difference_in_changes_between_members_as_percent_of_their_mean_size": 5.0}, "rev-vdW-DF2 against r²SCAN+rVV10": {"on_each_member's_sign": {"agree": 1, "disagree": 0, "too_close_to_tell": 1}, "on_each_pair's_order": {"agree": 1, "disagree": 0}, "mean_difference": 0.045, "mean_absolute_difference_as_percent_of_the_mean_size": 15.0, "mean_absolute_difference_in_changes_between_members_as_percent_of_their_mean_size": 11.7}, "RPBE against r²SCAN+rVV10": {"on_each_member's_sign": {"agree": 0, "disagree": 1, "too_close_to_tell": 1}, "on_each_pair's_order": {"agree": 1, "disagree": 0}, "mean_difference": 0.91, "mean_absolute_difference_as_percent_of_the_mean_size": 303.3, "mean_absolute_difference_in_changes_between_members_as_percent_of_their_mean_size": 36.7}}}]}